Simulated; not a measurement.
{"formula": "Ba3Nb16O23", "space_group": "Cmmm", "property": "orbital make-up of the electronic states", "method": {"name": "r²SCAN, with Löwdin's projections of the states", "program": "our DFT code", "known_error": "In our tests on 61 crystals, our DFT code and VASP agreed within 0.05 eV on a centre and 1 point on a share nine times in ten, but another choice of orbitals often changes a share by 10 to 60% of itself, and typically moves a centre by 0.1 eV, or by 0.3 for an early metal's d and 0.7 for a metal's p."}, "notes": ["Our DFT code projects the states on free atoms' orbitals, made orthogonal by Löwdin's method, and our own script averages over energy, so counts and shares are approximate.", "A shell's centre is the mean energy of the middle 80% of its filled states, over all its element's atoms, and its marks are the means around their 10% and 90% points. Its count includes its share of the bonds, so a formally empty shell has one too.", "What a shell has below the lowest energy that is counted, as in the 2s bands of N, O and F, is left out, so its count can be short.", "Energies are from the Fermi level, and states are counted down to −12 eV, or −17 for Ba 5p. A shell may have gaps between its marks, so its centre is a mean and needn't be a level. Weight in a distant band can pull a mark far out, and the centre too.", "Densities of states are of both spins, and are converged to about 5%, except beside narrow peaks and in dips. Those at the Fermi level are averaged over about 0.1 eV, so beside a steep edge they take in its tail.", "The rest of the states lies in shells that aren't named, such as most elements' outer s, or in no orbital, as between the atoms. Most metals' empty p shells aren't projected on, so their neighbours' counts and shares take in part of that weight.", "The empty d shell of Ba is projected on for the shares, and not for the counts.", "The d shell of Ba is wide enough to take in part of the neighbours' states, so its weight at the Fermi level can be too high.", "These states are calculated without spin–orbit coupling, which would split Ba 5p."], "structure": {"cell": {"a": 12.493, "b": 20.962, "c": 4.167}, "sites": [["Ba", "2a", 0, 0, 0], ["Ba", "4i", 0, 0.201, 0], ["Nb", "4h", 0.3274, 0, 0.5], ["Nb", "4j", 0, 0.3989, 0.5], ["Nb", "8p", 0.1711, 0.3982, 0], ["Nb", "8q", 0.1667, 0.3048, 0.5], ["Nb", "8q", 0.169, 0.101, 0.5], ["O", "2c", 0.5, 0, 0.5], ["O", "4g", 0.334, 0, 0], ["O", "4h", 0.1596, 0, 0.5], ["O", "4i", 0, 0.4035, 0], ["O", "4j", 0, 0.1032, 0.5], ["O", "4j", 0, 0.2987, 0.5], ["O", "8p", 0.1598, 0.3005, 0], ["O", "8p", 0.1615, 0.0993, 0], ["O", "8q", 0.1665, 0.1996, 0.5]], "relaxed_in": "r²SCAN", "starting_structure": "a calculated one from the Materials Project"}, "values": {"filled_shells": {"Ba 5p": {"electrons_per_atom": 5.9, "centre_eV": -13.53, "lower_mark_eV": -13.7, "upper_mark_eV": -12.4}, "Nb 4d": {"electrons_per_atom": 3.4, "centre_eV": -3.62, "lower_mark_eV": -7.5, "upper_mark_eV": -0.8}, "O 2p": {"electrons_per_atom": 4.9, "centre_eV": -5.79, "lower_mark_eV": -7.6, "upper_mark_eV": -3.9}}, "states_at_the_fermi_level_per_eV_per_atom": 0.17, "mean_states_per_eV_per_atom_in_ranges_from_the_fermi_level": {"−1.5 to 0 eV": 0.3, "−0.3 to 0 eV": 0.16, "0 to 0.3 eV": 0.19, "0 to 1.5 eV": 0.35}, "shares_at_the_fermi_level_percent": {"Nb 4d": 84, "O 2p": 12, "Ba 5d": 1, "the rest": 4}, "states_at_the_fermi_level_per_eV_per_atom_of_its_element": {"Ba 5d": 0.019, "Nb 4d": 0.37, "O 2p": 0.036}}, "ground_state": {"method": "r²SCAN", "program": "our DFT code", "energy_above_hull_meV_per_atom": 0, "magnetic_order": "none"}, "notes_on_the_results": {"notes": ["Within 1.5 eV of the Fermi level the density of states, per eV and atom and averaged over about 0.1 eV, is highest (0.60) at +1.45 eV. Within 1.5 eV of the Fermi level it is lowest (0.13) at −0.65 eV."]}, "run_times": {"this_property": ["Our DFT code, r²SCAN single point with density of states, 2 runs (42 atoms, 144 k-points, 576-point k-mesh for the density of states): 1.7 min each on 16 vCPUs (AMD EPYC).", "Of these, the runs added for the analysis of the shells used 27 vCPU-minutes.", "Of these, the runs added for the analysis of the Fermi level used 27 vCPU-minutes."]}}